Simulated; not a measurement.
{"formula": "Al2SnO4", "space_group": "Ama2", "property": "Seebeck coefficient against doping and temperature", "of": {"carriers": "holes"}, "method": {"name": "Boltzmann equation at a constant relaxation time, on HSE06's bands with spin–orbit coupling, as our own script fitted them to its levels and r²SCAN's", "program": "The DFT code and BoltzTraP2 26.3.1", "known_error": "In our only tests with gaps over 1 eV in r²SCAN, on three oxides and TiCoSb, whose gaps reach 2.2 eV, it fell short of all 14 measured coefficients, typically by a third. Our checks add no k-points between the lines that a note describes, so a value can occasionally be off by several times what they show, above all where many bands cross near an edge, as in a supercell."}, "notes": ["Each mass is that of one parabolic band with as many holes and the same conductivity or Seebeck coefficient.", "The values without an axis are for grains of all orientations side by side.", "While one sign of carrier conducts, the coefficient depends on how the relaxation time changes with energy, and not on its length. The second set of values has scattering in proportion to the density of states, which in doped crystals missed measurements by more, nearly always falling short, and sometimes had the wrong sign.", "Doping only moves the Fermi level in the static crystal's bands, which is crude at 10²¹ per cm³. Phonon drag and polarons are left out, and whether the crystal can be so doped or so heated isn't calculated.", "The remaining notes are on the crystal's structure and ground state.", "The gap in r²SCAN is typically 20 to 30% too narrow, by our tests."], "caution": "Some of these results are doubtful; see the notes after them.", "structure": {"cell": {"a": 8.311, "b": 9.404, "c": 5.036}, "sites": [["Al", "8c", 0.0533, 0.1704, 0], ["Sn", "4b", 0.25, 0.051, 0.4803], ["O", "4a", 0, 0, 0.0947], ["O", "4b", 0.25, 0.1839, 0.1405], ["O", "8c", 0.0666, 0.1977, 0.6534]], "relaxed_in": "r²SCAN", "starting_structure": "a calculated one, made by putting other elements into a structure from the Materials Project or the Crystallography Open Database and relaxing it with the learned potential PET-OMat"}, "values": {"net_doping_per_cm3": [1e+18, 1e+19, 1e+20, 1e+21], "seebeck_coefficient_microvolt_per_K": {"300 K": [705, 507, 312, 138], "600 K": [788, 590, 392, 198], "900 K": [821, 623, 424, 227]}, "seebeck_coefficient_with_scattering_by_density_of_states_microvolt_per_K": {"300 K": [639, 441, 246, 91], "600 K": [754, 556, 360, 180], "900 K": [810, 612, 414, 224]}, "seebeck_coefficient_by_axis_microvolt_per_K": {"a": {"300 K": [676, 478, 282, 96], "600 K": [757, 558, 361, 171], "900 K": [821, 623, 426, 237]}, "b": {"300 K": [718, 520, 326, 160], "600 K": [807, 609, 411, 217], "900 K": [834, 636, 437, 238]}, "c": {"300 K": [703, 505, 309, 130], "600 K": [776, 578, 380, 184], "900 K": [806, 608, 410, 211]}}, "conductivity_over_relaxation_time_1e18_per_ohm_m_s": {"300 K": [0.011, 0.11, 1.0, 8.5], "600 K": [0.0076, 0.076, 0.75, 6.9], "900 K": [0.0064, 0.064, 0.63, 6.0]}, "conductivity_over_relaxation_time_by_axis_1e18_per_ohm_m_s": {"a": {"300 K": [0.0044, 0.044, 0.42, 3.0], "600 K": [0.0024, 0.024, 0.23, 1.9], "900 K": [0.0019, 0.018, 0.18, 1.7]}, "b": {"300 K": [0.012, 0.12, 1.2, 10], "600 K": [0.01, 0.1, 1.0, 9.7], "900 K": [0.0092, 0.092, 0.91, 8.9]}, "c": {"300 K": [0.015, 0.15, 1.5, 12], "600 K": [0.01, 0.1, 1.0, 9.1], "900 K": [0.0081, 0.081, 0.8, 7.4]}}, "fermi_level_below_the_valence_band_top_eV": {"300 K": [-0.15, -0.09, -0.03, 0.05], "600 K": [-0.36, -0.24, -0.12, 0.01], "900 K": [-0.59, -0.41, -0.23, -0.04]}, "conductivity_mass_in_electron_masses": {"300 K": [2.7, 2.7, 2.7, 3.3], "600 K": [3.7, 3.7, 3.7, 4.1], "900 K": [4.4, 4.4, 4.5, 4.7]}, "seebeck_mass_in_electron_masses": {"300 K": [5.1, 5.2, 5.2, 5.4], "600 K": [4.9, 4.9, 4.9, 4.7], "900 K": [4.2, 4.2, 4.2, 4.0]}, "highest_power_factor_over_relaxation_time_1e10_W_per_m_K2_s": {"300 K": 17, "600 K": 27, "900 K": 31}, "doping_at_that_power_factor_per_cm3": {"300 K": 7e+20, "600 K": 1e+21, "900 K": 1e+21}, "seebeck_coefficient_at_that_power_factor_microvolt_per_K": {"300 K": 159, "600 K": 198, "900 K": 227}, "gap_of_these_bands_eV": 4.66}, "ground_state": {"method": "r²SCAN", "program": "dft", "energy_above_hull_meV_per_atom": 82, "magnetic_order": "none"}, "notes_on_the_results": {"notes": ["The bands are r²SCAN's, corrected by a fit to HSE06's own levels at 49 k-points. Near the edges the fit misses a point that is left out of it by about 2 meV, on average.", "The bands have a gap of 4.66 eV, against a gap of 4.04 eV in r²SCAN with spin–orbit coupling.", "Within 0.3 eV of their top, the valence bands have maxima at the zone-boundary point k = (0, 0.5, 0.5) (2 valleys), at the zone-boundary point k = (0, 1, 0) (one valley, 0.05 eV lower) and at the zone-boundary point k = (0.5, 1, 0) (one valley, 0.11 eV lower). Here k is in the reciprocal axes of the conventional cell. Valleys with a barrier of under 15 meV between them count as one. Where two bands cross, the interpolation can make the crossing look like a valley.", "The sums count the calculated bands' states within 1.2 eV of the band edges, with BoltzTraP2's limit on the Fermi function's argument (fd._FD_XMAX) set to 60. For the second set, our script finds the mean squared velocity at each energy in bins of 0.005 meV, on up to eight randomly shifted k-meshes.", "BoltzTraP2 interpolated the bands from 609 k-points that symmetry leaves distinct, and misses further points near the edges by about 1 meV. The crystal's lattice planes lie up to 8.3 Å apart, so each k-point near a band edge was put on a line of 16 across the zone, at right angles to those planes. As a check, the sums were repeated with lines of half as many, and with a Fourier series that is smoother from one line to the next, each time with other random shifts. That changes the given tables of Seebeck coefficients and conductivities by 2% or less, with a coefficient's size taken as at least 86 μV/K and at most 500.", "The highest power factor is sought among the dopings of 10¹⁷ to 10²¹ per cm³ that give the coefficient the carriers' own sign, and leave the Fermi level within 0.5 eV of the gap. At 600 and 900 K it is still rising at one of those limits."]}, "run_times": {"this_property": ["r²SCAN+SOC single point with band energies, 6 runs (14 atoms, 48 k-points): from 13 s (bands at 17 k-points) to 37 s (bands at 99 k-points) on 16 vCPUs (AMD EPYC), summing to 2.1 min.", "Gaussian-process model of a hybrid's correction to the bands, 3 runs: 1 to 2 s each on 4 vCPUs (AMD EPYC), summing to 5 s.", "HSE06+SOC single point with band energies, 2 runs (14 atoms, 24 k-points, light settings): 1.9 min (bands at 17 k-points) and 2.0 min (bands at 21 k-points) on 16 vCPUs (AMD EPYC).", "r²SCAN+SOC single point with band energies, 3 runs (14 atoms, 48 k-points): from 34 s (bands at 130 k-points) to 42 s (bands at 131 k-points) on 16 vCPUs (Intel Xeon), summing to 1.9 min.", "BoltzTraP2, band interpolation and Boltzmann transport, 3 runs (14 atoms, 10 bands): from 16 s (609 irreducible k-points) to 20 s (334 irreducible k-points) on 4 vCPUs (Intel Xeon), summing to 55 s.", "BoltzTraP2, band interpolation and search for valleys (14 atoms, 10 bands, 223 irreducible k-points): 4 s on 4 vCPUs (Intel Xeon).", "Together these used 2.2 vCPU-hours."]}}